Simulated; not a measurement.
{"formula": "Tl2CuVCl6", "space_group": "P-3m1", "property": "electric field gradients and quadrupole couplings", "method": {"name": "r²SCAN+U+rVV10 (U = 1 eV on V)", "program": "dft", "known_error": "In our tests on 74 crystals, none a known magnet or with a U, 83 quadrupole couplings lay typically 10% from the measured ones, but small ones can be far off, and in four salts with nearly degenerate d orbitals Fe's Mössbauer splittings were mostly 1.6 to 3 times too large."}, "notes": ["The gradients are for atoms at rest. Vzz is the tensor's principal value of largest size. A coupling is the size of eQVzz/h, for the isotope's tabulated quadrupole moment Q (Stone, IAEA, INDC(NDS)-0833, 2021).", "Spin–orbit coupling is left out, which can move the gradients at and beside Tl. In our tests it moved some heavy elements' by next to nothing, and Bi's in Bi₂Se₃ by over half.", "We haven't compared a gradient at Tl with measurement, so the known error doesn't cover it.", "The gradients are those of the magnetic state, whose order, uneven filling of the orbitals or slight distortion can give a site a gradient or an asymmetry that the structure's symmetry forbids. Where it makes a site's atoms differ, the largest is given. An NQR line leaves out the hyperfine field of that order, which would split it.", "The remaining notes are on the crystal's structure and ground state.", "r²SCAN binds monovalent Cu in halides too weakly against divalent Cu and the metal, by 0.3 to 0.5 eV for each Cu atom in our tests against measurement. So it makes the real CuCl, CuBr and CuI unstable, and halides with less Cu too stable.", "In our tests on five chlorides and bromides, the gap in r²SCAN with a U was up to 1.5 eV too narrow.", "r²SCAN+U+rVV10 can choose the wrong magnetic order, or give one to a crystal that really has none."], "caution": "Some of these results are doubtful; see the notes after them.", "structure": {"cell": {"a": 6.876, "c": 5.762}, "sites": [["Tl", "2d", "1/3", "2/3", 0.2667], ["Cu", "1a", 0, 0, 0], ["V", "1b", 0, 0, 0.5], ["Cl", "6i", 0.1652, 0.8348, 0.7381]], "relaxed_in": "r²SCAN+U+rVV10 (U = 1 eV on V)", "starting_structure": "a calculated one, made by putting other elements into a structure from the Materials Project or the Crystallography Open Database and relaxing it with the learned potential PET-OMat"}, "values": {"sites": {"Tl": {"Vzz_1e21_V_per_m2": 1.74, "asymmetry": 0.0}, "Cu": {"Vzz_1e21_V_per_m2": 6.44, "asymmetry": 0.0, "Vzz_axis": "along c", "isotope": "63Cu", "quadrupole_coupling_size_MHz": 34.3, "highest_NQR_line_MHz": 17.1}, "V": {"Vzz_1e21_V_per_m2": 6.5, "asymmetry": 0.0, "isotope": "51V", "quadrupole_coupling_size_MHz": 8.17, "highest_NQR_line_MHz": 1.75}, "Cl": {"Vzz_1e21_V_per_m2": -6.73, "asymmetry": 0.85, "isotope": "35Cl", "quadrupole_coupling_size_MHz": 13.3, "highest_NQR_line_MHz": 7.39}}}, "ground_state": {"method": "r²SCAN+U+rVV10", "program": "dft", "energy_above_hull_meV_per_atom": 8, "magnetic_order": "ferromagnetic", "kind_of_order_is_decided_in_this_method": false}, "notes_on_the_results": {"notes": ["By Löwdin's projections, Cu's d orbitals hold 9.79 electrons, and dxy + dx²−y² − (dxz + dyz)/2 − dz² is +0.14, with z along the axis of Vzz. These counts move charge from anions to cations, so they compare only between sites with like neighbours, and to about 0.03 electron. A positive imbalance makes Vzz more positive, but uneven p orbitals, which aren't counted, often outweigh it.", "Where the asymmetry is near 1, Vzz's sign and axis say little.", "The remaining notes are on the crystal's structure and ground state.", "The magnetic order is undecided, since the lowest states are too close to rank with confidence.", "The gap depends on the order: in r²SCAN+U+rVV10 and on the same k-points, another state, with opposed spins and no net moment, has a gap that is 0.09 eV wider.", "The electrons with a U may settle in several states, and this is the lowest that a search found in this cell."]}, "run_times": {"this_property": ["r²SCAN+U+rVV10 single point with electric field gradients (10 atoms, 180 k-points, spin-polarised): 55 s on 4 vCPUs (Intel Xeon).", "r²SCAN+U+rVV10 single point (10 atoms, 180 k-points, spin-polarised): 63 s on 4 vCPUs (Intel Xeon).", "Together these used 7.9 vCPU-minutes."]}}